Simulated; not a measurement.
{"formula": "C18H10Ca2CuO14", "space_group": "P-1", "property": "dielectric response", "method": {"name": "r²SCAN+rVV10 finite displacements for the vibrations and the Born charges, by forces and Berry phases, and HSE06 perturbation theory for the electronic permittivity, at 0 K, in its magnetic order", "program": "dft", "known_error": "In our tests of this method on magnetic insulators in which HSE06 gave a value, most of them with a U, the electronic permittivity was typically 5% from the measured one (12 crystals, whose mean errors reached 10%), and the static one typically 7% (15, many measured at room temperature, whose mean errors reached 21%), but no tested crystal was molecular or hydrogen-bonded."}, "notes": ["Perturbation theory here doesn't take r²SCAN with spin, so the electronic permittivity is HSE06's, on the same structure.", "Harmonic stretches of bonds to H lie several per cent above the real ones.", "Any group that turns in the real crystal, and would add to the static permittivity, is held here in one orientation.", "The indices and the reflectance, at normal incidence, hold well below the gap and above the vibrations, and the polarisability is by Clausius and Mossotti's relation. A single permittivity is a mean over directions, and the single index and the reflectance follow from the mean electronic permittivity. The principal indices are listed lowest first, and the birefringence is their spread.", "Tensors have x along a and y in the plane of a and b, and a Born tensor is that of the atom at its site's listed position, with a row for each direction of the field. An element's sites are numbered in the structure's order.", "The listed frequencies are harmonic, at Γ and transverse, with each degenerate set given once. Stability away from Γ wasn't calculated.", "The remaining notes are on the crystal's structure and ground state.", "r²SCAN binds monovalent Cu in oxides too weakly against divalent Cu and the metal, by about 0.1 eV for each Cu atom in our test against measurement. So it makes Cu₂O unstable against CuO and Cu, though the real one is stable.", "Without a U, the gap in r²SCAN+rVV10 of a compound with moments on an open d shell can be several times too narrow.", "r²SCAN+rVV10 can choose the wrong magnetic order, or give one to a crystal that really has none."], "caution": "The crystal's structure or ground state is in some doubt; see the notes after the results.", "values": {"static_permittivity": 6.45, "electronic_permittivity": 2.88, "ionic_permittivity": 3.57, "refractive_index": 1.7, "principal_refractive_indices": [1.532, 1.741, 1.806], "birefringence": 0.274, "reflectance_below_the_gap": 0.067, "electronic_polarisability_Å3_per_formula_unit": 41.8, "static_permittivity_tensor": [[4.28, -0.16, -1.77], [-0.16, 5.85, 0.14], [-1.77, 0.14, 9.22]], "electronic_permittivity_tensor": [[2.39, 0.06, -0.16], [0.06, 3.25, -0.02], [-0.16, -0.02, 2.99]], "born_charges_e": [{"site": "Ca", "mean": 2.76, "tensor": [[2.38, -0.06, -0.02], [0.02, 2.62, 0.1], [-0.26, 0.02, 3.29]]}, {"site": "Cu", "mean": 1.91, "tensor": [[1.82, 0.18, 0.46], [-0.05, 2.73, -0.56], [0.43, -0.09, 1.18]]}, {"site": "H1", "mean": 0.5, "tensor": [[0.31, -0.01, -0.1], [-0.06, 0.56, 0.12], [-0.08, 0.14, 0.63]]}, {"site": "H2", "mean": 0.69, "tensor": [[0.78, -0.46, -0.11], [-0.58, 0.87, 0.04], [-0.02, 0, 0.42]]}, {"site": "H3", "mean": 0.16, "tensor": [[0.19, 0.02, -0.02], [0.03, 0.11, -0.09], [0.01, -0.08, 0.17]]}, {"site": "H4", "mean": 0.17, "tensor": [[0.17, 0.01, 0.02], [0.03, 0.19, 0], [0.02, -0.02, 0.13]]}, {"site": "H5", "mean": 0.13, "tensor": [[0.2, -0.02, -0.01], [-0.04, 0.04, 0.03], [0, 0.03, 0.16]]}, {"site": "C1", "mean": 1.8, "tensor": [[0.72, 0.67, 0.18], [0.5, 2.8, 0.62], [-0.28, -0.04, 1.87]]}, {"site": "C2", "mean": 0.06, "tensor": [[-0.02, 0.02, -0.03], [-0.01, 0.08, -0.14], [0.05, -0.06, 0.12]]}, {"site": "C3", "mean": -0.36, "tensor": [[-0.1, -0.15, 0.08], [-0.12, -0.63, -0.05], [0.08, 0.07, -0.36]]}, {"site": "C4", "mean": -0.39, "tensor": [[-0.14, 0.01, 0.22], [-0.06, -0.45, 0.09], [0.22, 0.03, -0.58]]}, {"site": "C5", "mean": 1.96, "tensor": [[0.77, 0.03, -0.91], [0.15, 2.54, -0.2], [-0.88, -0.02, 2.58]]}, {"site": "C6", "mean": 0.06, "tensor": [[0.03, -0.03, 0.06], [-0.09, 0.21, 0.05], [-0.05, 0.01, -0.07]]}, {"site": "C7", "mean": 0.05, "tensor": [[-0.07, -0.01, -0.09], [0.1, 0.01, 0.09], [0.02, 0.06, 0.2]]}, {"site": "C8", "mean": -0.44, "tensor": [[-0.13, 0.06, 0.06], [0.05, -0.66, -0.23], [0.02, -0.08, -0.55]]}, {"site": "C9", "mean": 2.15, "tensor": [[0.73, -1.2, 0.43], [-0.71, 3.13, 0.28], [0.4, -0.15, 2.58]]}, {"site": "O1", "mean": -1.16, "tensor": [[-1.17, 0.15, 0.12], [0.31, -1.23, -0.05], [0.02, -0.08, -1.07]]}, {"site": "O2", "mean": -1.41, "tensor": [[-0.8, -0.45, -0.1], [-0.41, -2.33, -0.68], [0.05, -0.54, -1.11]]}, {"site": "O3", "mean": -1.37, "tensor": [[-0.78, -0.24, 0.02], [-0.17, -1.38, 0.12], [0.2, 0.54, -1.94]]}, {"site": "O4", "mean": -1.52, "tensor": [[-0.94, 0.45, 0.54], [0.43, -1.7, -0.6], [0.58, -0.8, -1.92]]}, {"site": "O5", "mean": -1.58, "tensor": [[-0.99, 0.83, -0.25], [0.67, -2.59, 0], [-0.38, 0.34, -1.15]]}, {"site": "O6", "mean": -1.59, "tensor": [[-1.29, -0.13, 0.24], [-0.34, -2.21, 0.46], [0.31, 0.39, -1.26]]}, {"site": "O7", "mean": -1.61, "tensor": [[-0.73, 0.41, -0.57], [0.33, -1.38, 0.32], [-0.22, 0.28, -2.72]]}], "infrared_active_frequencies_cm-1": [67, 84, 93, 103, 114, 132, 146, 155, 172, 198, 204, 213, 226, 229, 246, 260, 264, 286, 316, 333, 352, 368, 388, 404, 448, 464, 482, 549, 571, 615, 643, 689, 718, 740, 746, 774, 805, 818, 828, 943, 949, 956, 961, 972, 1017, 1130, 1144, 1230, 1271, 1359, 1368, 1388, 1417, 1452, 1464, 1574, 1583, 1620, 1633, 1634, 1654, 3179, 3183, 3192, 3300, 3746], "permittivity_that_each_adds": [1.34, 0.13, 0.12, 0.01, 0.0, 0.08, 0.0, 0.12, 0.07, 0.09, 0.03, 0.03, 0.21, 0.01, 0.07, 0.18, 0.24, 0.08, 0.11, 0.03, 0.06, 0.02, 0.04, 0.02, 0.01, 0.01, 0.01, 0.01, 0.01, 0.06, 0.0, 0.0, 0.01, 0.03, 0.03, 0.02, 0.0, 0.0, 0.0, 0.0, 0.0, 0.0, 0.0, 0.0, 0.0, 0.0, 0.0, 0.0, 0.0, 0.05, 0.06, 0.0, 0.02, 0.0, 0.0, 0.03, 0.02, 0.01, 0.01, 0.01, 0.0, 0.0, 0.0, 0.0, 0.01, 0.0], "other_optical_frequencies_cm-1": [70, 82, 88, 98, 114, 122, 126, 138, 176, 178, 188, 205, 210, 221, 226, 239, 255, 272, 298, 341, 351, 388, 399, 443, 448, 452, 482, 547, 563, 610, 641, 687, 723, 736, 753, 772, 803, 819, 821, 941, 949, 957, 960, 973, 1017, 1131, 1144, 1234, 1271, 1363, 1366, 1392, 1437, 1452, 1473, 1584, 1601, 1607, 1633, 1636, 1650, 3179, 3182, 3192, 3309, 3745], "highest_polar_longitudinal_frequency_cm-1": 3751}, "structure": {"cell": {"a": 6.497, "b": 8.729, "c": 8.873, "alpha": 103.27, "beta": 110.47, "gamma": 92.68}, "sites": [["Ca", "2i", 0.3641, 0.206, 0.4122], ["Cu", "1a", 0, 0, 0], ["H", "2i", 0.0682, 1.0076, 0.6852], ["H", "2i", 0.1077, 0.8347, 0.6096], ["H", "2i", 0.1664, 0.3267, 0.7251], ["H", "2i", 0.3055, 0.5807, 0.2312], ["H", "2i", 0.3355, 0.8329, 0.8753], ["C", "2i", 0.1845, 0.292, 0.0309], ["C", "2i", 0.2099, 0.4377, 0.8212], ["C", "2i", 0.229, 0.4388, 0.9823], ["C", "2i", 0.2524, 0.5792, 0.7827], ["C", "2i", 0.268, 0.5722, 0.6169], ["C", "2i", 0.2904, 0.5817, 0.1058], ["C", "2i", 0.3019, 0.7226, 0.9043], ["C", "2i", 0.3219, 0.7235, 0.0662], ["C", "2i", 0.3754, 0.8746, 0.1978], ["O", "2i", 0.0057, 0.0993, 0.3738], ["O", "2i", 0.1084, 0.161, 0.9157], ["O", "2i", 0.2151, 0.3035, 0.1795], ["O", "2i", 0.2709, 0.4392, 0.5287], ["O", "2i", 0.301, 0.9988, 0.1558], ["O", "2i", 0.2884, 0.7025, 0.578], ["O", "2i", 0.4905, 0.8829, 0.3459]], "relaxed_in": "r²SCAN+rVV10", "starting_structure": "a measured one from the Crystallography Open Database"}, "ground_state": {"method": "r²SCAN+rVV10", "program": "dft", "energy_above_hull_meV_per_atom": 148, "magnetic_order": "ferromagnetic", "kind_of_order_is_decided_in_this_method": false}, "notes_on_the_results": {"notes": ["Of the 3.57 that the ions add to the mean permittivity, 1.34 comes from the vibration at 67 cm⁻¹ (kinetic energy 62% O, 20% Cu and 10% C). The polar vibrations' mean frequency, weighted by what each adds and taken over inverse squares, is 99 cm⁻¹.", "The lowest optical vibration's kinetic energy is 62% O, 20% Cu and 10% C, and the highest one's 94% H.", "The structure's symmetry forbids piezoelectricity.", "For comparison, the crystal was relaxed again and calculated wholly in PBEsol, with a U of 7 eV on Cu, without dispersion forces. Its volume there is 4.4% larger. Its gap on the k-mesh is then 1.75 eV. That gives a mean electronic permittivity of 3.09 and a static one of 5.53, with the lowest vibration at 68 cm⁻¹. That relaxation, and any run in PBEsol with phonons or Berry phases, count in this record's times, but not in its values.", "The remaining notes are on the crystal's structure and ground state.", "The magnetic order is undecided, since the lowest states are too close to rank with confidence."]}, "run_times": {"this_property": ["r²SCAN+rVV10 finite-difference Γ-point phonons with their ground state (45 atoms, 45 k-points, spin-polarised): 48 min on 16 vCPUs (AMD EPYC).", "r²SCAN+rVV10 single point with Berry-phase polarisation, 136 runs (45 atoms, 80 k-points, spin-polarised): 40 s to 1.7 min each on 16 vCPUs, summing to 2.4 h.", "HSE06 single point (45 atoms, 12 k-points, spin-polarised): 57 s on 16 vCPUs (AMD EPYC).", "HSE06 DFPT permittivity and Born charges with their ground state (45 atoms, 12 k-points, further k-points of its own for the field's response, spin-polarised): 7.1 min on 32 vCPUs (AMD EPYC).", "PBEsol+U single point, 3 runs (45 atoms, spin-polarised): from 14 s (36 k-points) to 35 s (96 k-points) on 16 vCPUs (AMD EPYC), summing to 65 s.", "PBEsol+U search for the lowest filling of the orbitals (45 atoms, 8 k-points, spin-polarised, light settings): 23 s on 4 vCPUs (AMD EPYC).", "PBEsol+U relaxation (45 atoms, 36 k-points, spin-polarised, 9 steps): 43 s on 16 vCPUs (AMD EPYC).", "PBEsol+U single point with band energies, 2 runs (45 atoms, 96 k-points, spin-polarised): 61 s (bands at 66 k-points) and 66 s (bands at 106 k-points) on 16 vCPUs (AMD EPYC).", "PBEsol+U DFPT Γ-point phonons, permittivity and Born charges with their ground state (45 atoms, 36 k-points, further k-points of its own for the field's response, spin-polarised): 6.0 min on 16 vCPUs (AMD EPYC).", "Together these used 58 vCPU-hours."]}}